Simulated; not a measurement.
{"formula": "CaNiPdSi2", "space_group": "I-4m2", "property": "Bader charges", "method": {"name": "r²SCAN, with Bader's analysis of the density", "program": "our DFT code", "known_error": "In our tests on over 100 crystals, our DFT code's and VASP's mean charges of an element differed by 0.01 e in the median, and by about 0.3 e at most, in perchlorates, where our DFT code's match a calculation with all the electrons."}, "notes": ["A Bader charge is not an oxidation state: in a salt it's usually smaller, and in an alloy it also counts how the atoms share the space.", "Our own script averages the atoms' charges, and gives any maximum of the density on a bond between two like atoms of a non-metal or metalloid to those atoms.", "Electrons between the atoms, as in an electride, count as an atom's unless the density has a maximum there."], "structure": {"cell": {"a": 4.072, "c": 9.826}, "sites": [["Ca", "2a", 0, 0, 0], ["Ni", "2c", 0, 0.5, 0.25], ["Pd", "2d", 0, 0.5, 0.75], ["Si", "4e", 0, 0, 0.3757]], "relaxed_in": "r²SCAN", "starting_structure": "a calculated one from the Open Quantum Materials Database"}, "values": {"mean_charges_e": {"Ca": 1.4, "Ni": -0.36, "Pd": -1.02, "Si": -0.01}, "mean_basin_volumes_Å3": {"Ca": 12.8, "Ni": 14.8, "Pd": 20.1, "Si": 16.9}}, "ground_state": {"method": "r²SCAN", "program": "our DFT code", "energy_above_hull_meV_per_atom": 30, "magnetic_order": "none"}, "run_times": {"this_property": ["Our DFT code, r²SCAN single point with Bader charges (5 atoms, 1,125 k-points): 23 s on 4 vCPUs (AMD EPYC)."]}}